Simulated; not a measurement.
{"formula": "BaCaAuBi", "space_group": "F-43m", "property": "Bader charges", "method": {"name": "r²SCAN+rVV10, with Bader's analysis of the density", "program": "our DFT code", "known_error": "In our tests on over 100 crystals, our DFT code's and VASP's mean charges of an element differed by 0.01 e in the median, and by about 0.3 e at most, in perchlorates, where our DFT code's match a calculation with all the electrons."}, "notes": ["A Bader charge is not an oxidation state: in a salt it's usually smaller, and in an alloy it also counts how the atoms share the space.", "Our own script averages the atoms' charges, and gives any maximum of the density on a bond between two like atoms of a non-metal or metalloid to those atoms.", "The values leave out spin–orbit coupling.", "The remaining notes are on the crystal's structure and ground state.", "Without spin–orbit coupling, the gap in r²SCAN+rVV10 of a compound of Pb, Bi or Po can be far wider than the real one, as it is in PbTe and Bi₂Te₃.", "With spin–orbit coupling a gap in r²SCAN+rVV10 is usually too narrow, so it needn't be nearer the real one than the gap without."], "values": {"mean_charges_e": {"Ba": 1.23, "Ca": 1.42, "Au": -1.12, "Bi": -1.52}, "mean_basin_volumes_Å3": {"Ba": 26.6, "Ca": 16.2, "Au": 36.7, "Bi": 45.7}}, "structure": {"cell": {"a": 7.942}, "sites": [["Ba", "4a", 0, 0, 0], ["Ca", "4b", 0.5, 0.5, 0.5], ["Au", "4c", 0.25, 0.25, 0.25], ["Bi", "4d", 0.75, 0.75, 0.75]], "relaxed_in": "r²SCAN+rVV10", "starting_structure": "a calculated one from the Alexandria database"}, "ground_state": {"method": "r²SCAN+rVV10", "program": "our DFT code", "energy_above_hull_meV_per_atom": 84, "magnetic_order": "none"}, "run_times": {"this_property": ["Our DFT code, r²SCAN+rVV10 single point with Bader charges (4 atoms, 7×7×7 k-mesh): 9 s on 4 vCPUs (AMD EPYC)."]}}